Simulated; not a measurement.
{"material": "amorphous SiO₂/largely crystalline HfO₂ with an oxide layer of 75% Ta and 25% Pm", "family": "dipole layers between amorphous silica and largely crystalline hafnia", "design": {"dopant": "Pm", "codopant": "Ta", "share": 75}, "added_cations_1e14_per_cm2": {"Pm": 1.81, "Ta": 5.44}, "method": "Learned potentials made this structure. NEP89 quenched the two films, and PET-MAD relaxed them, and then, with every mass set to 25 u, melted the middle of the stack at 5000 K, held it at 3200 K for 4.5 ps, cooled it to 1400 K in 9 ps and then to 100 K, and relaxed it. r²SCAN in our DFT code at 500 eV (PAW, Γ point, dipole correction) then relaxed it for up to 12 steps, towards 0.12 eV/Å. Atoms tagged 0 stayed where the potentials put them, and those tagged 2 moved as one body. The undoped stacks' and crystalline oxides' values were calculated beforehand in our DFT code, with the same PAW files. A threshold shift is the vacuum step of a blank, which is the same stack with a layer of HfO₂, less this stack's. The learned potential is poor for open 4f shells, so it melted La in place of Pm, and only the DFT relaxation tells the two apart. There Pm is trivalent, with its 4f electrons held in the core, so their levels are left out of the gap.", "check_against_measurements": "This method missed its check: for six elements, differences between mean shifts were 0.32 V off, where 0.25 was allowed and predicting no change gives 0.44. That supports a large change's direction, and not its size. The other quantities are unchecked. No measured shift was compared for Pm.", "limits": "There is no silicon channel, gate metal or fixed charge, and the layer was put at the interface by hand. The potentials have no explicit long-range electrostatics. PET-MAD's energies favour large dipoles more than r²SCAN's do, so it probably exaggerates differences between layers. The slab's free faces can set its gap. The melt's height is fixed by an assumed volume for each oxide, which the added thickness mostly repeats.", "note": "This is one small glass. Its step scatters from glass to glass by 0.6 to 1.2 V, depending on the layer, so only the mean of many is a prediction. A state's shares are as our DFT code divides it among the atoms, and another division would give other shares.", "caution": "Some of these results are doubtful; see the notes after them.", "zero_of_the_shifts": "The blank only adds HfO₂ to HfO₂, which should shift nothing, yet its vacuum step lies 0.26 ± 0.05 V from that of the stack with no layer, for an unknown cause. So the zero of these shifts is unsure by about that much, and those from the blank were mostly more negative than the measured ones. This layer's mean shift is negative from the blank and positive from the stack with no layer, so the calculation doesn't show which way it moves a threshold.", "threshold_shift_of_all_cells_V": {"mean": -0.23, "standard_error": 0.068, "cells": 128, "mean_from_the_stack_with_no_layer": 0.035}, "r2SCAN": {"vacuum_step_hafnia_less_silica_eV": -1.776, "slab_gap_eV": 3.585, "highest_filled_state_shares": {"O": 0.94, "Si": 0.03, "Hf": 0.0, "Pm": 0.02, "Ta": 0.0}, "lowest_empty_state_shares": {"O": 0.36, "Si": 0.0, "Hf": 0.13, "Pm": 0.0, "Ta": 0.5}, "threshold_shift_V": 0.362, "largest_force_left_eV_per_angstrom": 0.11, "dopants": {"Pm": {"effective_coordination_number": 4.35, "oxygen_bond_angstrom": 2.281, "share_of_its_oxygens_on_Si": 0.82, "share_of_its_oxygens_on_Hf": 0.18}, "Ta": {"effective_coordination_number": 5.25, "oxygen_bond_angstrom": 1.96, "share_of_its_oxygens_on_Si": 0.35, "share_of_its_oxygens_on_Hf": 0.42}}, "Si_O_Si_bridges": 38, "oxygens_on_one_Si": 20, "O_O_bonds": 0}, "structure_from_the_learned_potentials": {"cell_angstrom": [10.5, 10.5, 30.0], "elements": "O O O O O Si Si O Si Si Si O Si Si O O O Si O Si Si O O Si Si Si O O O O O Si O O O O O O O O Si O O O Si O O O O O O O O Si O O O Si Si O Si Si Si O Si O Si O O O O O Hf O O O Hf O Hf O O O O O O O Hf O O O Hf Hf O O O O Hf O O O O O O Hf Hf O Hf O Hf O O Hf O O Hf Hf O O Hf O Hf O Hf O Hf O Hf O O Hf O Hf O O Hf O O O O O O O Hf Hf O O Pm Ta O Ta Ta O O O O Ta O Pm Ta O Ta O O O O O O O O O", "tags": "10101100000011110010110100110001001100111010000101011100101101001011011021122222121211221221222121211111111222211122211221121112221212122121121111111111111111111111111111", "positions_angstrom": [[7.932, 5.043, 12.944], [6.463, 9.793, 5.447], [2.812, 6.026, 14.207], [7.145, 3.904, 5.828], [6.412, 3.214, 11.948], [9.501, 0.751, 9.26], [5.062, 9.721, 6.285], [4.737, 3.018, 6.371], [2.286, 0.317, 6.365], [1.471, 7.931, 7.634], [6.609, 5.971, 8.72], [3.157, 4.156, 8.101], [3.553, 4.608, 14.547], [8.002, 3.712, 11.967], [1.467, 8.271, 9.229], [2.17, 3.822, 15.071], [5.326, 6.929, 8.346], [5.747, 4.28, 6.563], [0.031, 9.706, 13.603], [3.699, 2.698, 7.561], [1.478, 9.604, 10.221], [10.073, 4.174, 15.241], [3.79, 0.089, 5.729], [5.031, 2.677, 12.646], [8.681, 3.822, 6.396], [6.807, 9.943, 8.714], [10.437, 10.188, 10.066], [4.46, 9.572, 14.214], [4.597, 8.189, 6.176], [6.177, 4.528, 8.114], [0.676, 4.201, 8.74], [3.494, 1.648, 10.088], [8.748, 3.639, 8.016], [8.982, 10.395, 5.508], [2.379, 2.823, 10.179], [6.602, 6.255, 10.316], [1.889, 9.407, 7.076], [8.011, 6.479, 8.0], [9.906, 2.156, 9.911], [7.849, 0.568, 9.346], [2.167, 4.244, 9.405], [4.516, 2.015, 8.78], [4.208, 4.038, 13.157], [9.978, 0.842, 7.724], [9.97, 1.032, 6.108], [5.452, 10.163, 7.824], [8.366, 7.775, 5.685], [2.662, 0.238, 9.899], [2.732, 6.909, 7.382], [1.828, 8.957, 11.637], [0.962, 0.732, 5.501], [0.915, 2.617, 17.022], [4.317, 1.76, 11.489], [10.494, 8.207, 14.171], [9.45, 2.54, 5.749], [2.49, 1.681, 7.238], [5.117, 8.037, 11.879], [7.912, 9.303, 6.026], [6.528, 7.742, 11.002], [6.538, 8.939, 9.939], [9.066, 6.73, 6.74], [5.577, 8.869, 13.3], [4.341, 6.862, 7.036], [4.889, 5.607, 6.131], [10.214, 2.715, 15.894], [9.337, 5.275, 6.058], [9.691, 3.645, 9.334], [7.742, 7.649, 12.072], [0.046, 7.358, 7.07], [2.412, 5.47, 10.384], [8.748, 4.262, 10.564], [7.828, 9.237, 7.66], [9.655, 9.373, 23.013], [1.684, 5.793, 20.266], [4.309, 4.58, 15.959], [0.268, 0.623, 22.733], [6.987, 7.622, 24.104], [5.835, 2.373, 24.543], [4.396, 2.371, 23.023], [3.027, 9.364, 24.486], [9.471, 9.14, 20.882], [0.583, 5.873, 24.549], [8.8, 2.52, 12.644], [5.836, 5.876, 24.543], [6.037, 7.499, 14.117], [6.566, 3.7, 19.374], [6.988, 4.123, 24.109], [3.026, 5.868, 24.497], [4.181, 9.314, 20.756], [0.269, 4.121, 22.736], [9.653, 2.373, 23.016], [2.82, 7.584, 20.324], [2.99, 0.621, 22.538], [5.516, 4.121, 22.727], [3.027, 2.363, 24.502], [4.412, 7.561, 18.865], [9.654, 5.873, 23.012], [9.23, 0.421, 18.663], [0.584, 2.37, 24.553], [4.043, 2.356, 20.768], [4.182, 5.848, 20.848], [9.43, 2.629, 20.73], [9.616, 4.319, 18.772], [2.807, 3.608, 17.092], [0.939, 5.604, 15.308], [9.324, 7.668, 18.713], [0.2, 9.471, 19.289], [5.517, 7.619, 22.718], [4.398, 5.869, 23.022], [2.993, 7.609, 22.537], [8.274, 2.377, 24.481], [8.311, 4.284, 20.381], [4.837, 9.707, 16.958], [1.75, 3.219, 19.2], [1.736, 7.618, 24.122], [1.734, 4.118, 24.129], [8.243, 4.123, 22.524], [8.915, 7.945, 14.669], [0.312, 6.063, 18.677], [8.243, 0.627, 22.524], [6.984, 0.624, 24.106], [6.686, 8.799, 19.755], [2.74, 0.473, 20.55], [8.275, 9.374, 24.474], [2.885, 4.189, 20.452], [8.962, 2.234, 16.884], [5.187, 2.211, 18.864], [2.991, 4.111, 22.545], [0.585, 9.371, 24.55], [4.4, 9.369, 23.015], [6.898, 5.942, 20.675], [1.736, 0.619, 24.124], [0.96, 0.88, 19.804], [0.271, 7.624, 22.728], [5.566, 5.705, 19.241], [5.836, 9.373, 24.536], [8.275, 5.877, 24.476], [1.41, 7.809, 18.822], [8.246, 7.621, 22.521], [9.476, 5.958, 20.798], [10.038, 6.474, 16.69], [5.514, 0.623, 22.721], [10.31, 2.291, 18.87], [8.149, 7.653, 20.446], [7.081, 6.362, 18.099], [6.694, 0.744, 15.756], [8.541, 0.539, 13.589], [4.667, 0.532, 15.496], [1.049, 8.403, 15.411], [5.18, 9.418, 18.827], [7.699, 6.682, 13.79], [1.7, 5.356, 17.248], [3.961, 0.486, 18.999], [0.994, 10.192, 17.44], [9.346, 10.24, 15.938], [8.03, 0.334, 17.106], [0.375, 6.76, 13.554], [2.678, 6.964, 11.989], [8.242, 7.188, 16.899], [6.7, 9.921, 12.932], [0.954, 10.369, 15.637], [4.11, 4.225, 18.739], [0.105, 1.546, 14.845], [6.454, 0.692, 18.538], [1.687, 9.251, 20.758], [4.344, 2.1, 17.021], [2.71, 0.564, 15.435], [5.049, 1.789, 14.018], [7.497, 8.921, 17.097], [7.564, 6.002, 15.581]]}, "structure_after_r2SCAN": {"cell_angstrom": [10.5, 10.5, 30.0], "elements": "O O O O O Si Si O Si Si Si O Si Si O O O Si O Si Si O O Si Si Si O O O O O Si O O O O O O O O Si O O O Si O O O O O O O O Si O O O Si Si O Si Si Si O Si O Si O O O O O Hf O O O Hf O Hf O O O O O O O Hf O O O Hf Hf O O O O Hf O O O O O O Hf Hf O Hf O Hf O O Hf O O Hf Hf O O Hf O Hf O Hf O Hf O Hf O O Hf O Hf O O Hf O O O O O O O Hf Hf O O Pm Ta O Ta Ta O O O O Ta O Pm Ta O Ta O O O O O O O O O", "tags": "10101100000011110010110100110001001100111010000101011100101101001011011021122222121211221221222121211111111222211122211221121112221212122121121111111111111111111111111111", "positions_angstrom": [[7.871, 5.025, 12.92], [6.463, 9.793, 5.447], [3.273, 6.17, 13.832], [7.145, 3.904, 5.828], [6.648, 3.144, 11.566], [9.491, 0.753, 9.253], [5.062, 9.721, 6.285], [4.737, 3.018, 6.371], [2.286, 0.317, 6.365], [1.471, 7.931, 7.634], [6.609, 5.971, 8.72], [3.157, 4.156, 8.101], [3.996, 4.734, 14.142], [8.143, 3.753, 11.889], [1.485, 8.279, 9.229], [2.627, 3.976, 14.707], [5.326, 6.929, 8.346], [5.747, 4.28, 6.563], [0.082, 9.844, 13.167], [3.699, 2.698, 7.561], [1.487, 9.631, 10.197], [10.551, 4.363, 14.876], [3.79, 0.089, 5.729], [5.307, 2.681, 12.356], [8.681, 3.822, 6.396], [6.807, 9.943, 8.714], [10.438, 10.187, 10.045], [4.747, 9.675, 14.053], [4.597, 8.189, 6.176], [6.177, 4.528, 8.114], [0.676, 4.201, 8.74], [3.501, 1.65, 10.065], [8.748, 3.639, 8.016], [8.982, 10.395, 5.508], [2.412, 2.843, 10.203], [6.638, 6.211, 10.312], [1.889, 9.407, 7.076], [8.011, 6.479, 8.0], [9.872, 2.164, 9.905], [7.841, 0.574, 9.34], [2.172, 4.246, 9.4], [4.516, 2.015, 8.78], [4.553, 4.093, 12.767], [9.978, 0.842, 7.724], [9.97, 1.032, 6.108], [5.452, 10.163, 7.824], [8.366, 7.775, 5.685], [2.648, 0.266, 9.844], [2.732, 6.909, 7.382], [1.932, 9.003, 11.595], [0.962, 0.732, 5.501], [1.417, 2.785, 16.612], [4.43, 1.702, 11.396], [10.826, 8.363, 13.693], [9.45, 2.54, 5.749], [2.49, 1.681, 7.238], [5.31, 8.006, 11.884], [7.912, 9.303, 6.026], [6.692, 7.701, 10.972], [6.609, 8.887, 9.906], [9.066, 6.73, 6.74], [5.861, 8.9, 13.222], [4.341, 6.862, 7.036], [4.889, 5.607, 6.131], [10.706, 2.885, 15.483], [9.337, 5.275, 6.058], [9.719, 3.658, 9.313], [7.963, 7.584, 11.971], [0.046, 7.358, 7.07], [2.441, 5.502, 10.32], [8.909, 4.377, 10.554], [7.828, 9.237, 7.66], [10.412, 9.54, 22.596], [2.411, 5.964, 19.848], [4.821, 4.689, 15.512], [1.025, 0.79, 22.317], [7.744, 7.789, 23.688], [6.592, 2.54, 24.127], [5.153, 2.538, 22.607], [3.784, 9.531, 24.069], [10.205, 9.294, 20.488], [1.34, 6.04, 24.133], [8.951, 2.64, 12.66], [6.593, 6.043, 24.127], [6.355, 7.582, 14.106], [7.287, 3.901, 18.96], [7.745, 4.29, 23.693], [3.783, 6.034, 24.081], [4.909, 9.458, 20.356], [1.026, 4.288, 22.32], [10.41, 2.54, 22.599], [3.567, 7.749, 19.898], [3.747, 0.788, 22.122], [6.273, 4.288, 22.311], [3.784, 2.53, 24.086], [5.218, 7.72, 18.493], [10.411, 6.04, 22.596], [9.939, 0.66, 18.299], [1.341, 2.537, 24.136], [4.767, 2.555, 20.362], [4.912, 6.006, 20.448], [10.175, 2.823, 20.36], [10.332, 4.474, 18.372], [3.354, 3.756, 16.692], [1.425, 5.777, 14.93], [10.098, 7.988, 18.306], [0.918, 9.65, 18.907], [6.274, 7.786, 22.301], [5.156, 6.036, 22.606], [3.75, 7.776, 22.121], [9.032, 2.544, 24.065], [9.037, 4.473, 19.972], [5.414, 9.89, 16.645], [2.485, 3.388, 18.75], [2.493, 7.785, 23.706], [2.491, 4.285, 23.712], [9.0, 4.29, 22.108], [9.33, 7.957, 14.422], [0.993, 6.27, 18.306], [9.0, 0.794, 22.108], [7.741, 0.79, 23.69], [7.418, 9.09, 19.565], [3.484, 0.615, 20.156], [9.032, 9.54, 24.057], [3.605, 4.374, 20.029], [9.426, 2.41, 16.429], [5.837, 2.443, 18.482], [3.748, 4.278, 22.128], [1.342, 9.538, 24.134], [5.157, 9.536, 22.599], [7.599, 6.07, 20.418], [2.493, 0.786, 23.708], [1.731, 1.055, 19.376], [1.028, 7.79, 22.312], [6.334, 5.864, 18.914], [6.593, 9.54, 24.12], [9.032, 6.044, 24.06], [2.163, 7.976, 18.42], [9.003, 7.788, 22.105], [10.218, 6.146, 20.337], [10.672, 6.708, 16.334], [6.271, 0.79, 22.305], [11.032, 2.452, 18.521], [8.848, 7.815, 20.019], [7.993, 6.703, 18.074], [7.244, 0.89, 15.452], [8.733, 0.636, 13.487], [5.097, 0.687, 15.242], [1.524, 8.636, 14.802], [5.967, 9.587, 18.48], [7.951, 6.694, 13.724], [2.284, 5.516, 16.855], [4.752, 0.654, 18.669], [1.56, 10.284, 16.998], [9.847, 10.31, 15.651], [8.6, 0.609, 16.818], [0.766, 6.876, 13.174], [2.897, 7.063, 11.734], [8.921, 7.523, 16.606], [7.009, 9.897, 12.787], [1.408, 10.532, 15.218], [4.818, 4.425, 18.325], [0.541, 1.679, 14.456], [7.156, 0.937, 18.217], [2.431, 9.41, 20.35], [4.89, 2.244, 16.696], [3.166, 0.825, 15.139], [5.515, 1.894, 13.759], [7.963, 9.155, 16.958], [7.994, 6.21, 15.595]]}, "notes_on_the_results": {"known_limit": "Where our DFT code holds a lanthanide's 4f shell in the core, it uses pslibrary's PAW files with an added f projector. That projector was set by agreement with VASP, so a repeat in VASP isn't wholly independent. "}, "run_times": ["melt and quench of 2 cells with the learned potential PET-MAD, 64 runs (170 atoms): 2,063 to 6,745 s each on 4 vCPUs (AMD EPYC, Intel Xeon).", "r²SCAN relaxation in our DFT code, 128 runs (170 atoms): 132 to 729 s each on 16 vCPUs (AMD EPYC, Intel Xeon).", "HSE06 single point in our DFT code, 4 runs (170 atoms): 686 to 1,830 s each on 16 vCPUs (AMD EPYC, Intel Xeon)."]}